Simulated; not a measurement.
{"formula": "Lu2O2(O2)", "space_group": "C2/m", "property": "point defect", "of": {"defect": "Lu vacancy"}, "method": {"name": "r²SCAN supercell at one k-point, searched from several starting structures in PBEsol, corrected for its size, and set against HSE06's band edges", "program": "VASP 6.6.1, with our DFT code for the band edges and the permittivity, and pydefect 0.10.1 for the correction", "known_error": "This sort of defect wasn't checked systematically, but donors' levels deeper than 0.1 eV were 0.4 eV from measured ones on average, and anion vacancies' 0.6 eV, and localised holes were up to 0.8 eV too deep; formation energies were 0.5 eV off for Schottky and Frenkel pairs, nearly all in halides, and a like calculation of neutral oxygen vacancies was 0.8 eV off."}, "notes": ["Charges from +3 to −3 were calculated, in a supercell of 72 atoms whose images lie 9.5 Å apart. There, at one mean-value k-point, away from Γ, VASP relaxed 27 defect structures with PBEsol, and then, with r²SCAN, the best at each charge that the defect held. A relaxation stops, often at its first step in the second functional, once it is predicted to gain under 4 meV more in the first or 8 meV in the second, and that gain is counted. One that runs out of steps may have up to 50 meV left. The size correction (after Kumagai and Oba) uses a static permittivity of 10.1 to 11.4 by axis.", "The remaining notes are on the crystal's structure and ground state.", "The gap in r²SCAN is typically 20 to 30% too narrow, by our tests."], "caution": "Some of these results are doubtful; see the notes after them.", "values": {"host_band_gap_eV": 5.93, "stable_charges": [-1, -2, -3], "further_charges_may_be_stable": true, "transition_levels": [{"charges": "-1/-2", "above_valence_band_eV": null, "below_conduction_band_eV": null}, {"charges": "-2/-3", "above_valence_band_eV": 2.34, "below_conduction_band_eV": 3.58, "kind": "hole localised at the defect"}], "formation_energy_with_fermi_level_at_valence_band_top_eV": {"-1": null, "-2": 6.74, "-3": 9.09}, "formation_energy_with_fermi_level_in_mid_gap_eV": 0.2, "growth_for_these_energies": {"chemical_potentials_from_elements_at_0_K_eV": {"Lu": -9.65}, "in_equilibrium_with": ["the phases into which the crystal would decompose, in its place", "solid Lu₂O₃ from the Materials Project"]}, "unpaired_electrons": {"-2": 1, "-3": 0}, "capture_of_a_carrier": {"charge_before": -2, "captures": "electron", "zero_phonon_line_eV": 3.58, "relaxation_energy_eV": 1.16, "mean_phonon_energy_meV": 90, "huang_rhys_factor": null, "classical_barrier_to_nonradiative_capture_eV": 1.27, "emission_peak_if_radiative_eV": 2.43, "emission_width_at_300_K_eV": 0.78}}, "structure": {"cell": {"a": 6.762, "b": 3.577, "c": 6.035, "beta": 95.77}, "sites": [["Lu", "4i", 0.1795, 0, 0.2278], ["O", "4i", 0.1454, 0, 0.8535], ["O", "4i", 0.4042, 0, 0.5478]], "relaxed_in": "r²SCAN", "starting_structure": "a calculated one from the Alexandria database"}, "ground_state": {"method": "r²SCAN", "program": "our DFT code", "energy_above_hull_meV_per_atom": 25, "magnetic_order": "none"}, "notes_on_the_results": {"notes": ["Aligned by the mean electrostatic potential, HSE06's valence-band top lies 0.93 eV below r²SCAN's, and its conduction-band bottom 0.72 eV above r²SCAN's, whose gap is 4.28 eV with the supercell's settings. Unless it is said below, a deep level stays put while those edges move, so its depth changes by that edge's shift.", "The level (−1/−2) isn't given: a further hole may well be held like the one before it, but this method can't show how deeply. At the level (−2/−3) the hole is localised on a bonded pair of O that were 1.47 Å apart. Its energy is taken from the orbital that it empties, in the distorted cell with that orbital filled, since r²SCAN would spread it out, and moves with the valence-band top from r²SCAN to HSE06. It isn't known whether the defect can turn positive.", "At a charge of −3, its 7 nearest O (at first 2.20 to 2.35 Å away) move about 0.2 Å outwards. At a charge of −2 the defect has the localised hole. It is shared by two O that were already bonded, and hold 52% and 31% of its orbital. Their bond shortens from 1.47 to 1.35 Å. The first O's 3 bonds to Lu, of 2.25 to 2.98 Å, lengthen by between 0.09 and 0.13 Å.", "By these energies the crystal can't form from O₂ at 1000 K and 1 bar (−1.10 eV for O), so, of the growths that its competing phases allow, the one that needs the least of that gas is taken, whether or not it is the best. These energies put the crystal 20 meV per atom above its competing phases of other formulas, which is within the functional's error, so it is taken as level with them, which narrows the chemical potentials' range or fixes them.", "At a charge of −2 the defect can capture an electron from the conduction-band bottom, which frees 3.58 eV. The atoms then move, by 3.4 amu^½ Å in mass-weighted distance, and give 1.16 eV to phonons, so the emission peaks at 2.43 eV. Of that relaxation, 0.31 eV is the correction for the cell's size, mostly for the ions' polarisation beyond it. The motion and its forces are only those within the cell. By the forces that set off that motion, the phonons' mean energy is 90 meV, and so the Huang–Rhys factor is 13. That makes the band 0.76 eV wide at half its height in the cold, and 0.78 eV at 300 K. The two states' parabolas cross 1.3 eV up, which is the classical barrier to capture without light. Any error in HSE06's gap passes into these energies. Stiff modes rule the phonons' mean energy, and far softer ones the atoms' motion, so that Huang–Rhys factor can't be trusted. The electron is taken from its band's edge, though by this method it first traps itself in this crystal, by 2.67 eV, which would lower the zero-phonon line by as much. In our tests in GaN, this method's emission peaks were 0.15 to 0.9 eV too low.", "These further numbers aren't settled. States at a charge of +1, 0 and −1 aren't counted, since this method can't put a further, loosely held hole on the same footing as the trapped first one. If they are counted, then by r²SCAN's own states, at +3, +1, 0, −1, −2 and −3, without the trapped one, (+1/0) lies 1.03 eV above the valence-band top, (0/−1) lies 1.16 eV above the valence-band top and (−1/−2) lies 1.70 eV above the valence-band top.", "Two or more of the vacancy's holes can bond the anions around it in many ways, and the search began from few of those. In our tests on cations' vacancies a wider one lowered some states by over 1 eV, and changed the stable charges of 25 of 38, mostly by adding a positive one low in the gap. So at the charges that hold that many holes the energy may be too high, and a stable charge or a level may be missing or wrong. By this method a hole also traps itself in the perfect crystal, by 0.62 eV, so no more than the rest of its depth binds it to the defect. Whether a charge more positive than −1 is stable isn't known, since that turns on an energy that this method can't give.", "These numbers aren't settled, and are only for information. With the Fermi level at the valence-band top, the formation energy came out at 6.26 eV or less at a charge of 0 and 6.49 eV or less at −1. A bound isn't a run's energy, but that of the next charge with a weakly bound carrier added.", "With the Fermi level less than 2.90 eV below the conduction-band bottom its energy is below zero, so it would form until it had pushed the Fermi level back.", "The size correction reaches 2.2 eV, so the energy at a charge of −3 is less sure. HSE06 often makes so wide a gap too narrow, by a few tenths of an eV or, in the widest, by over 2 eV, so levels may lie further from one edge or both than is given, and one just inside the true gap may be missed. The edges' error also passes into the formation energies of charged states, and of those with a shallow or localised carrier."]}, "run_times": {"this_property": ["Our DFT code, r²SCAN single point (6 atoms, 128 k-points): 6 s on 4 vCPUs (AMD EPYC).", "Our DFT code, HSE06 single point with band energies (6 atoms, 81 k-points, bands at 8 k-points): 38 s on 16 vCPUs (Intel Xeon).", "Our DFT code, r²SCAN single point with band energies (6 atoms, 256 k-points, bands at 4 k-points): 7 s on 4 vCPUs (Intel Xeon Platinum 8488C).", "Our DFT code, r²SCAN DFPT Γ-point phonons, permittivity and Born charges with their ground state (6 atoms, 128 k-points, further k-points of its own for the field's response): 11 s on 16 vCPUs (AMD EPYC).", "pydefect, finite-size charge corrections, 44 runs: 2 to 5 s each on 4 vCPUs, summing to 2.0 min.", "Its runs, timed or not, include those on the perfect crystal, and any on an element, but not those behind its hull of competing phases."]}}